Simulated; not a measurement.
{"formula": "Pd5CuAl4", "space_group": "P4/mmm", "property": "optical response and colour of a metal", "method": {"name": "r²SCAN", "program": "dft", "known_error": "In our tests on 21 metals, its reflectance near 633 nm missed the measured one by 4 percentage points in the median, but by 19 to 28 in copper, TiN and AuAl₂, and in an earlier test by 38 in VN."}, "notes": ["The spectrum is that of independent particles, without local fields or spin–orbit coupling. The free electrons' damping isn't calculated, but taken as 0.1 eV. The transitions between bands are smeared by 0.1 eV, and their lifetimes, which would smooth peaks and dips, are left out.", "A reflectance is a flat surface's at normal incidence, and the colour is that of its mirror reflection in daylight. They and ε are means over polarisations. The film is free-standing and has that mean ε, and the sunlight is AM1.5G. The sphere is far smaller than the wavelength, and a value for a range is a mean over photon energy. The dip is the lowest clear local minimum from 390 to 750 nm, and its place is only rough.", "The lowest plasmon is taken as the first energy at which ε₁ rises through zero with an ε₂ under 2, or under 5 if that zero is sharp. The strongest peak of energy loss can lie far higher. Over 8 eV ε₁ often grazes zero, so the plasmon can be many eV wide, and another zero could have counted. Its energy hasn't been tested against measurement."], "values": {"unscreened_plasma_energy_of_free_electrons_eV": 6.99, "least_unscreened_plasma_energy_over_polarisations_eV": 6.0, "polarisation_of_plasmon_and_onset": "across c", "lowest_plasmon_eV": 17.24, "interband_onset_eV": null, "reflectance_percent": {"450 nm": 35, "550 nm": 62, "633 nm": 73, "650 nm": 75}, "permittivity_at_633_nm": {"ε1": -11, "ε2": 7.5}, "dip_in_reflectance": {"wavelength_nm": 410, "reflectance_percent": 30}, "interband_ε2": {"0.5 eV": 41, "0.75 eV": 19, "1 eV": 14, "1.25 eV": 10, "1.5 eV": 14, "2 eV": 6.6, "3 eV": 5.8, "5 eV": 4.9}, "plasmonic_quality_−ε1/ε2_at_633_nm": 1.4, "colour_CIELAB": {"L*": 83, "a*": 0, "b*": 26, "C*": 26}, "sunlight_absorbed_by_an_opaque_piece_percent": 29, "daylight_through_a_10_nm_film_percent": 49, "width_of_hyperbolic_range_eV": 0.0, "absorption_of_a_small_sphere_in_water_um2_per_um3": {"400 to 700 nm": 34, "700 to 1350 nm": 3.7}, "mean_interband_ε2_from_800_to_2500_nm": 17}, "structure": {"cell": {"a": 3.052, "c": 14.992}, "sites": [["Pd", "1a", 0, 0, 0], ["Pd", "2g", 0, 0, 0.2032], ["Pd", "2g", 0, 0, 0.4001], ["Cu", "1d", 0.5, 0.5, 0.5], ["Al", "2h", 0.5, 0.5, 0.1019], ["Al", "2h", 0.5, 0.5, 0.3067]], "relaxed_in": "r²SCAN", "starting_structure": "a calculated one from the Alexandria database"}, "ground_state": {"method": "r²SCAN", "program": "dft", "energy_above_hull_meV_per_atom": 32, "magnetic_order": "none"}, "notes_on_the_results": {"notes": ["The free electrons' plasma energy is 6.99 eV (7.4 across c and 6.0 along c). The plasmon is given for light polarised across c, where the crystal conducts best. That polarisation's ε₁ first rises through zero at 2.86 eV, but with an ε₂ of 5.9 that is too damped to count as a plasmon. The lowest zero that is sharp, or has little loss, is the plasmon at 17.24 eV.", "Up to 8 eV, the mean ε₂ of the transitions between bands has local peaks of 14 at 1.5 eV, 8.5 at 3.9 eV and 6.5 at 5.6 eV. For light polarised across c, the ε₂ of the transitions between bands is already over 1 at 0.3 eV, the lowest energy that is looked at, so no onset is given. A clear window, in which it stays under 1 just above the plasmon, is looked for only where the plasmon lies under 5 eV.", "Between 0.5 and 5 eV, a small sphere of it in water absorbs with its most prominent peak at 2.59 eV, where its cross-section for each volume is 52 μm² per μm³ and ε is −1.9 + 4.7i for the polarisation that absorbs most. The sphere's plasmon needs ε₁ near −3.5 and a small ε₂.", "From 4.08 eV to 4.22 eV, ε₁ is negative for one polarisation and positive for another, and that is the widest of several such stretches. But to count as hyperbolic it has to be larger in size than ε₂ in both, and no such range is 0.05 eV wide. Within that stretch it comes nearest at 4.15 eV, where ε is −0.30 + 8.0i across c and 0.35 + 8.9i along c."]}, "run_times": {"this_property": ["r²SCAN single point with independent-particle optics (10 atoms, 392 k-points, 133 bands, k·p interpolation between the k-points): 1.8 min on 4 vCPUs (AMD EPYC)."]}}